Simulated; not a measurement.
{"step": "Ni(CH2CHCH2)2* → Ni(CH2CHCH2)(CH2CHCH)* + H*", "covered_by": "Ni*, 18 in the cell, or 15.6 a nm²", "face": "NiSi₂(111)", "about": "Part of a network of reactions for the thermal atomic layer deposition of NiSi2 on itself. The slab was cut from the crystal at rev-vdW-DF2's lattice (a = 5.437 Å), and is 10.9 Å thick, with its lowest 50% of atoms held and Si outermost. In rev-vdW-DF2 it had the lowest surface energy of 18 endings of 9 low-index faces that aren't polar, each in its smallest cell, at chemical potentials midway between those of the film's equilibria with its two neighbouring solids. In rev-vdW-DF2's tests of this slab with Cl, CO and an adatom, a finer k-mesh than the energies' moved an energy of adsorption by up to 0.02 eV (2.5%), a wider cell (where the site was the same) by 0.009 eV (1.1%), and more held layers by 0.01 eV (1.2%), where the percentages are of those energies' mean size.", "method": "Plane-wave PAW DFT in our DFT code. rev-vdW-DF2 made the structures and vibrations, from starts that learned potentials proposed, and r²SCAN+rVV10, optB88-vdW and RPBE are single points on those structures. optB88-vdW is close kin to rev-vdW-DF2, so their agreement shows little. RPBE has no dispersion, so it binds large fragments too weakly, to the slab and to each other. A star marks what is adsorbed. Energies are electronic, with no zero-point energy unless they say so. PET-MAD ran with D3 dispersion. The slab is Ni36Si72, with its lowest 54 atoms held, in a cell of 1.15 nm² by 30 Å, with a dipole correction. Its k-mesh is 2×2 shifted for structures and 3×3 shifted for energies, which are extrapolated from a Gaussian smearing of 0.2 eV. Each energy had a search for lower electronic states. rev-vdW-DF2's also tested for a magnet, and the other methods have spin only where it found one. But r²SCAN+rVV10, which favours magnets, was tried with spin on this layer in any case. In a bond or a structure the slab's atoms are marked (s) and the layer's (l), and z is from the slab's highest atom under the layer alone. Atoms count as bonded within 1.22 times the sum of their covalent radii plus 0.1 Å, and hollows of different stacking aren't told apart. Wavenumbers are with the slab held still, so by the reduced mass the stretch of a bond to one of its atoms is too low, by up to about half where that atom is much the lighter. The layer is held still too, so the stretch of a heavy atom's bond to one of its light atoms can be several times too low. The layer serves as the surface. Its atoms stay near their places in the lowest arrangement found in which all touch the slab, and none of the slab's moves by over about 1.8 Å. Each energy is taken against that layer alone. Whatever the equation names is added to the whole layer. Whether such a layer would form, or last at a process's temperature, isn't tested here. Each reactant and product is at its lowest found, in a cell of its own with the whole layer.", "the_layer_alone_in_rev-vdW-DF2": {"copies_by_their_bonds": {"Ni to 3 Ni and 4 Si": 9, "Ni to 1 Ni and 3 Si": 9}, "contacts_of_bonding_length_between_copies": {"Ni–Ni": 27}, "it_rebuilds_the_face": "It moves atoms of the slab by up to about 1.4 Å."}, "search": "The learned potential PET-MAD began 18 scans and 40 guesses with the bonds half made, and refined the lowest. DFT tried 3 of its lowest paths, and a lower one may exist. Moves between sites are taken to be faster than the step.", "known_errors": ["Against 15 barriers of small molecules on Ru, Rh, Ir and NiAl, derived from measurements (three are those of functionals that match molecular beams, one of them RPBE), the mean absolute error was 0.41 eV (46% of the mean size) in rev-vdW-DF2, 0.50 (55%) in r²SCAN+rVV10, 0.35 (39%) in optB88-vdW and 0.16 (18%) in RPBE. On average rev-vdW-DF2 put the 7 from the gas 0.56 eV (77%) too low, the 5 splittings on the surface 0.29 eV (31%) too low and the 3 recombinations 0.28 eV (22%) too high. In rev-vdW-DF2, 29 differences between them of over 0.2 eV (0.87 on average) were 58% off, and 86% had the right sign. So rev-vdW-DF2 missed our pass mark (0.2 eV and 25%, with differences under 50% off and 85% right in sign). RPBE met it. Trends between faces are barely tested. No measured case had a halogen, a precursor or a large ligand, or was on Mo or a silicide.", "In all 26 whole reactions that were checked against tabulated enthalpies (of metal halides, carbonyls and RuO₄), all four methods put the way from the gaseous precursor to the film too far uphill, by a mean 1.6 to 1.9 eV a molecule (47% to 57% of the mean size). Their spread doesn't show this error, and how it's shared among the steps is unknown.", "That check is of clean faces. Among spectators only two values were checked, water's binding among O on Ru and CO's barrier to burning among O on Rh (with 0.44 of a layer, against the measured 0.5), and the mean absolute error was 0.18 eV (20% of the mean size) in rev-vdW-DF2, 0.33 (37%) in r²SCAN+rVV10, 0.18 (21%) in optB88-vdW and 0.27 (30%) in RPBE. These are too few for a pass.", "A lower arrangement may exist. A fragment that is no step's reactant has seldom had such a start.", "Of 161 random states and tops on covered faces, a search twice as long from another seed found one lower by over 0.1 eV for 29 (18%), by 1.12 eV at most, and only a higher one for 25. It found one for 1 of the 2 that had none.", "In 14 random cases with no spin in the narrower cells, VASP's r²SCAN+rVV10 gave the saddles' heights over their two ends within 0.008 eV of this program's on average (1.0% of their mean size), and 0.04 eV at worst."], "outcome": "The top is a saddle that was converged on DFT's forces, with a negative curvature along its mode. DFT relaxations from its two sides gave the structures before and after it. Those could stop at 0.05 eV/Å, so either may be a shelf and no true minimum.", "top_above_the_reactants_eV": {"covered": {"rev-vdW-DF2": 0.49, "r²SCAN+rVV10": 0.48, "optB88-vdW": 0.56, "RPBE": 0.59, "range": "0.11 eV, 21% of their mean size (0.08 eV without RPBE)"}, "clean": {"rev-vdW-DF2": 1.34, "r²SCAN+rVV10": 1.38, "optB88-vdW": 1.38, "RPBE": 1.41}}, "top_above_the_free_molecule_eV": {"covered": {"rev-vdW-DF2": -1.91, "r²SCAN+rVV10": -2.31, "optB88-vdW": -1.76, "RPBE": -0.09, "range": "2.22 eV, 146% of their mean size (0.55 eV without RPBE)", "signs": "agree"}, "clean": {"rev-vdW-DF2": -1.55, "r²SCAN+rVV10": -1.79, "optB88-vdW": -1.61, "RPBE": -0.11}}, "rise_of_the_top_from_the_clean_face_eV": {"rev-vdW-DF2": -0.36, "r²SCAN+rVV10": -0.52, "optB88-vdW": -0.15, "RPBE": 0.01, "range": "0.53 eV, 204% of their mean size (0.37 eV without RPBE)", "signs": "too near zero to tell"}, "rates": {"about": "By transition-state theory, at kT/h over the highest in free energy of the top and the two sides, with no tunnelling, diffusion or count of equivalent paths. Where two fragments meet, a constant is per site, and is to be multiplied by both coverages. The adsorbate's atoms vibrate harmonically on a rigid slab, with imaginary modes and those under 50 cm⁻¹ raised to that, which understates the entropy of what is loosely bound. They leave out the layer's own vibrations and the entropy of its arrangements. The products apart have no energy here, so no rise to them is counted.", "°C": [200, 300, 400], "forward": {"rev-vdW-DF2_zero_point_change_to_the_top_eV": -0.13, "rev-vdW-DF2_prefactor_over_the_top_at_300_°C_per_s": "3.5e+12", "log10_rate_constant_per_s": {"rev-vdW-DF2": [8.6, 9.3, 9.9], "r²SCAN+rVV10": [8.8, 9.5, 10.0], "optB88-vdW": [7.9, 8.8, 9.4], "RPBE": [7.6, 8.5, 9.1], "range": [1.2, 1.0, 0.9], "range_without_RPBE": [0.9, 0.7, 0.6]}}, "from_the_gas": {"about": "Of an ideal gas that is trapped at every collision, and then either leaves or takes this step, on 15 sites a nm².", "collisions_per_site_and_s_at_10_Pa": [6800.0, 6200.0, 5700.0], "log10_chance_per_collision": {"rev-vdW-DF2": [0.0, 0.0, 0.0], "r²SCAN+rVV10": [0.0, 0.0, 0.0], "optB88-vdW": [0.0, 0.0, 0.0], "RPBE": [-3.0, -3.2, -3.4], "range": [3.0, 3.2, 3.4], "range_without_RPBE": [0.0, 0.0, 0.0]}}}, "in_rev-vdW-DF2": {"apart": {"Ni(CH2CHCH2)2*": "Ni to 4 Ni and 1 Si; C to 1 Ni (×5)", "H*": "H to 1 Ni and 1 Si"}, "along_the_path": {"before": {"eV_against_the_top_on_the_structures_mesh": -0.49, "parting_C10–H11_Å": 1.14, "bonded": "Ni to 4 Ni and 1 Si; C to 1 Ni (×5)"}, "top": {"eV_against_the_top_on_the_structures_mesh": 0.0, "parting_C10–H11_Å": 1.64, "bonded": "Ni to 4 Ni and 1 Si; C to 1 Ni (×5)"}, "after": {"eV_against_the_top_on_the_structures_mesh": -0.45, "parting_C10–H11_Å": 2.69, "bonded": "Ni to 4 Ni and 1 Si; C to 1 Ni (×4); H to 1 Ni"}}, "at_the_top": {"bonds_to_the_slab_Å": {"Ni1–Ni(l)": [2.45, 2.46, 2.5, 2.51], "Ni1–Si(s)": [2.75], "C2–Ni(l)": [2.02], "C5–Ni(l)": [2.34], "C10–Ni(l)": [1.97], "C13–Ni(l)": [2.19], "C15–Ni(l)": [2.05]}, "own_bonds_Å": {"C2–C5": 1.42, "Ni1–C7": 1.98, "C5–C7": 1.42, "Ni1–C10": 1.95, "Ni1–H11": 1.52, "C10–C13": 1.48, "C13–C15": 1.4}, "bader_charge_e": -0.26, "bader_charges_e": {"Ni1": 0.33, "C2": -0.13, "C5": -0.08, "C7": -0.12, "C10": -0.28, "C13": -0.08, "C15": -0.13}, "work_function_eV": {"the_layer_alone": 4.96, "with_it": 4.22}, "wavenumbers_cm-1": "868i 70 78 103 119 135 144 171 199 276 283 345 378 397 413 453 476 490 626 664 704 711 751 853 869 880 918 929 930 941 979 1028 1131 1189 1207 1232 1355 1362 1431 1452 1466 1807 2884 2988 2997 2999 3018 3027 3082 3094 3105", "structure_Å": "Ni1 0.00 0.00 1.80; C2 -2.73 -1.53 2.58; H3 -3.32 -0.66 2.90; H4 -3.28 -2.47 2.57; C5 -1.36 -1.58 2.96; H6 -0.86 -2.55 2.89; C7 -0.64 -0.53 3.60; H8 0.22 -0.79 4.22; H9 -1.22 0.33 3.96; C10 1.00 1.61 2.27; H11 1.47 0.03 2.19; H12 0.39 1.98 3.11; C13 2.37 2.12 2.45; H14 2.37 3.18 2.73; C15 3.59 1.44 2.60; H16 3.60 0.35 2.64; H17 4.42 1.95 3.09; Si(s) -1.93 1.08 0.16; Ni(l) -0.12 -0.07 -0.65; Ni(l) 0.09 2.15 0.60; Ni(l) -1.97 -1.15 0.75; Ni(l) 1.88 -1.07 0.55; Ni(l) 3.64 2.11 0.67"}}, "notes": ["Ni(CH2CHCH2)2* is bound differently on the clean face (Ni to 1 Ni and 2 Si; C to 1 Si (×2)), so the two faces' values are of unlike states.", "The two faces' tops are bound in unlike ways, so their difference includes a change of path."], "doubts": ["Some of these results are doubtful; see the notes after them."], "notes_on_the_results": {"doubts": ["In rev-vdW-DF2 1 of 5 starts of Ni(CH2CHCH2)2* didn't stay as they were. The lowest of those became Ni(CH2CHCH2)* + CH2CHCH2*, 0.11 eV below the given state, which may be short-lived."]}, "run_times": ["a search for a fragment's layers with the learned potential PET-MAD (135 atoms): 3,081 s on 16 vCPUs (AMD EPYC).", "anneals by molecular dynamics, and relaxations with a learned potential, and not DFT (126 atoms): 50 s on one shared H100.", "relaxations with a learned potential, and not DFT (126 atoms): 1 s on one shared H100.", "rev-vdW-DF2 relaxation of a slab in our DFT code, 3 runs (126 atoms): 175 to 209 s each on 16 vCPUs (AMD EPYC, Intel Xeon).", "rev-vdW-DF2 single point on a slab in our DFT code, with a search for lower electronic states, 4 runs (126 to 143 atoms): 41 to 1,505 s each on 16 vCPUs (AMD EPYC, Intel Xeon).", "a search for a fragment's poses with the learned potential PET-MAD (143 atoms): 2,317 s on 16 vCPUs (AMD EPYC).", "a search for a step's saddles with the learned potential PET-MAD (143 atoms): 939 s on 16 vCPUs (AMD EPYC).", "rev-vdW-DF2 search for a saddle and its ends in our DFT code, with the learned potential PET-MAD choosing the steps (143 atoms): 1,324 s on 16 vCPUs (AMD EPYC).", "r²SCAN+rVV10 single point on a slab in our DFT code, with a search for lower electronic states, 2 runs (126 to 143 atoms): 452 to 778 s each on 16 vCPUs (Intel Xeon).", "optB88-vdW single point on a slab in our DFT code, with a search for lower electronic states, 2 runs (126 to 143 atoms): 110 to 206 s each on 16 vCPUs (Intel Xeon).", "RPBE single point on a slab in our DFT code, with a search for lower electronic states, 2 runs (126 to 143 atoms): 60 to 127 s each on 16 vCPUs (AMD EPYC, Intel Xeon).", "r²SCAN+rVV10 single point on a slab in our DFT code, with a search for lower electronic states, 2 runs (126 to 143 atoms): 583 to 729 s each on 32 vCPUs (Intel Xeon).", "rev-vdW-DF2 force constants of an adsorbate by finite differences in our DFT code, 3 runs (143 atoms): 897 to 2,819 s each on 16 vCPUs (AMD EPYC, Intel Xeon)."]}